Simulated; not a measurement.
{"formula": "Sc2Si2O7", "space_group": "C2/m", "property": "core-level shift in X-ray photoemission", "of": {"line": "O 1s", "reference": "IrO₂, in space group 136"}, "method": {"name": "r²SCAN without spin–orbit coupling, with a core electron taken out of one atom in a supercell of 55 atoms, and the valence electrons relaxed (ΔSCF). Our own script subtracts the reference crystal's result", "program": "VASP 6.6.1, with our DFT code and pydefect 0.10.1 for a charged supercell's images", "known_error": "In our tests on 16 lines of oxides with a gap, 11 shifts were 0.4 to 1.5 eV above the measured ones, by 1.1 on average, and the others, which were Ti's and those of the narrow-gap Bi₂O₂Se, were up to 0.8 below them."}, "notes": ["The hole leaves the supercell charged. The screening part includes a correction of +0.72 eV for its periodic images, with the electrons' permittivity of 3.2 to 3.5 that our DFT code gives in r²SCAN.", "Counted from the valence band's top, as the known error's measurements of such crystals are too, a shift tells as much of that top as of the atom's charge. Counted from the Fermi level, as most spectra are, the line would lie higher by up to that top's real distance from the conduction band. The top is r²SCAN's, whose error differs between kinds of state, so a small shift between two crystals with unlike tops may be the functional's.", "The sites of O are numbered as the structure lists them, and a value without a site is the mean over its atoms.", "A positive shift is a higher binding energy than the reference's. The initial-state part is from the level's depth in the ground state, and the screening part is positive where the hole is screened less well than in the reference. Satellites, vibrations and surfaces are left out.", "The level's depth is from the crystal's own cell, and the screening part from two runs of the supercell with the same settings, with the hole and without. There the hole's atom is a species of its own, and the others may have softer PAW files.", "The reference was calculated at its measured structure.", "The remaining notes are on the crystal's structure and ground state.", "The gap in r²SCAN is typically 20 to 30% too narrow, by our tests."], "structure": {"cell": {"a": 6.514, "b": 8.5, "c": 4.688, "beta": 102.81}, "sites": [["Sc", "4g", 0, 0.3097, 0], ["Si", "4i", 0.2239, 0, 0.408], ["O", "2c", 0, 0, 0.5], ["O", "4i", 0.3939, 0, 0.7204], ["O", "8j", 0.2359, 0.1575, 0.2131]], "relaxed_in": "r²SCAN", "starting_structure": "a measured one from the Crystallography Open Database"}, "values": {"binding_energy_from_the_valence_band_top_eV": 528.58, "binding_energy_shift_eV": -1.42, "initial_state_part_eV": -3.89, "screening_part_eV": 2.47, "binding_energy_from_the_valence_band_top_by_site_eV": {"O1": 529.18, "O2": 528.49, "O3": 528.47}, "binding_energy_shift_by_site_eV": {"O1": -0.82, "O2": -1.51, "O3": -1.53}, "initial_state_part_by_site_eV": {"O1": -3.75, "O2": -3.92, "O3": -3.91}, "screening_part_by_site_eV": {"O1": 2.92, "O2": 2.41, "O3": 2.38}, "counted_from": "the valence band's top", "reference_counted_from": "the Fermi level"}, "ground_state": {"method": "r²SCAN", "program": "our DFT code", "energy_above_hull_meV_per_atom": 0, "magnetic_order": "none"}, "run_times": {"this_property": ["Our DFT code, r²SCAN DFPT permittivity and Born charges with their ground state (11 atoms, 80 k-points, 80-point k-mesh for the density and further k-points of its own for the field's response): 6 s on 16 vCPUs (AMD EPYC).", "pydefect, image-charge correction: 1 s on 4 vCPUs (AMD EPYC).", "Its runs, timed or not, include those on its reference."]}}